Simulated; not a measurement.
{"formula": "SrGeTeO6", "space_group": "P312", "property": "surface energy and band edges", "of": {"face": "(0 0 0 1)", "termination": "half a plane of Sr, with 3 O at 1.64 Å beneath it as cut"}, "method": {"name": "r²SCAN on a slab, with HSE06 for the band edges that are marked so", "program": "dft", "known_error": "In our tests on ten faces, ionisation energies were on average 0.4 eV off in HSE06 and 0.8 in r²SCAN, and up to 1.1 and 1.7 too low (MgO), and seven faces' affinities 0.3 and 0.4 eV off on average, and up to 0.9 and 1.2; the surface energy is untested."}, "notes": ["The band edges are the crystal's own, and leave out the face's states in the gap.", "The cut leaves half of one plane on each side, and a face that ends in a whole plane can have very different values.", "The cut breaks 13.4 Sr–O (2.54 Å) bonds per nm², for the two new faces together.", "The slab is bare and stoichiometric. A learned potential (PET-OMat) chose its cut and starting positions, from which r²SCAN relaxed it, with its middle held. A reconstruction may have been missed.", "The values leave out spin–orbit coupling.", "The remaining notes are on the crystal's structure and ground state.", "The gap in r²SCAN is typically 20 to 30% too narrow, by our tests."], "structure": {"cell": {"a": 5.079, "c": 5.442}, "sites": [["Sr", "1a", 0, 0, 0], ["Ge", "1d", "1/3", "2/3", 0.5], ["Te", "1f", "2/3", "1/3", 0.5], ["O", "6l", 0.004, 0.3823, 0.6977]], "relaxed_in": "r²SCAN", "starting_structure": "a measured one from the Crystallography Open Database", "slab": {"atoms": 72, "thickness_A": 21.8, "surface_cell": {"a": 5.08, "b": 8.8, "gamma": 90.0}}}, "values": {"surface_energy_J_per_m2": 1.05, "ionisation_energy_eV": 4.77, "electron_affinity_eV": 0.78, "ionisation_energy_hse06_eV": 5.59, "electron_affinity_hse06_eV": 0.46, "gap_at_face_eV": 3.71, "filled_surface_states_above_valence_top_eV": 0.29, "tensile_surface_stress_averaged_over_directions_N_per_m": -1.1, "outer_atoms_move_out_from_slab_middle_A": {"Sr": -0.45}}, "ground_state": {"method": "r²SCAN", "program": "dft", "energy_above_hull_meV_per_atom": 0, "magnetic_order": "none"}, "run_times": {"this_property": ["The learned potential PET-OMat, first guess at the structure, which DFT may not use (9 atoms): 9 s on 4 vCPUs (Intel Xeon).", "The learned potential PET-OMat, screening and relaxations of candidate slabs, 4 runs (at most 128 atoms): from 86 s (1 face) to 7.0 min (13 faces) on 16 vCPUs, summing to 12 min.", "r²SCAN single point, 11 runs: from 9 s (9 atoms, 96 k-points) to 2.1 min (45 atoms, 6 k-points, cell with vacuum) on 4 vCPUs, summing to 10 min.", "r²SCAN single point, 5 runs (cell with vacuum): from 21 s (54 atoms, 6 k-points) to 1.9 min (45 atoms, 88 k-points) on 16 vCPUs (AMD EPYC), summing to 3.9 min.", "r²SCAN relaxation in a fixed cell, 5 runs (cell with vacuum): from 25 s (45 atoms, 6 k-points, 7 steps) to 51 s (81 atoms, 6 k-points, 6 steps) on 16 vCPUs (AMD EPYC), summing to 2.9 min.", "r²SCAN relaxation in a fixed cell (72 atoms, 8 k-points, cell with vacuum, 4 steps): 96 s on 4 vCPUs (AMD EPYC 9R45).", "r²SCAN single point with band energies (72 atoms, 12 k-points, bands at 22 k-points, cell with vacuum): 6 s on one H100 GPU.", "r²SCAN single point with band energies (9 atoms, 4×4×4 k-mesh, bands at 1 k-point): 4 s on 4 vCPUs (Intel Xeon 6975P-C).", "r²SCAN single point with band energies, 2 runs (cell with vacuum): 70 s (63 atoms, 12 k-points, bands at 22 k-points) and 1.7 min (81 atoms, 9 k-points, bands at 16 k-points) on 16 vCPUs (AMD EPYC).", "HSE06 single point with band energies (9 atoms, 4×4×4 k-mesh, bands at 1 k-point): 15 s on 16 vCPUs (Intel Xeon).", "HSE06 single point, 3 runs (cell with vacuum): from 11 min (45 atoms, 6 k-points) to 69 min (54 atoms, 4 k-points) on 16 vCPUs (AMD EPYC), summing to 97 min.", "Together these used 32 vCPU-hours and 6 s of an H100.", "These runs were for 4 cuts of its faces together."]}}